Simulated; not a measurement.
{"film": "amorphous Ga–Zn oxide (Ga:Zn = 1:5)", "defect": "one added H", "method": "Plane-wave PAW DFT in VASP 6.6.1, with the potentials In_d, Ga_d_GW, Zn, O and H, at 450 eV, in a periodic amorphous cell of about 72 metal atoms, made self-consistent at the one k-point (¼, ¼, ¼). Each run begins with a rough one in PBEsol, which in a charged cell gives a BRMIX warning, as it starts from neutral atoms. Every run is a single point at a structure that r²SCAN relaxed in our DFT code, in a cell that a learned potential had quenched. A defect's structure is a minimum from a search about one site. It needn't be the lowest there, nor its charge the stable one. The cell has one defect for about 100 O, and a uniform background cancels any charge. Its O are matched to the perfect film's by the least movement, which also names any vacant site, and a distance from the defect is from the nearest of that site and its H. r²SCAN and LAK are meta-GGAs, and HSE06 is a screened hybrid. A shift is a core electron's binding energy, as XPS sees it, less its element's mean in the perfect cell. An initial-state shift has no hole, and is that of the depth of r²SCAN's 1s level, for the metals too. A shift with the hole comes from the cost in total energy of taking an electron from one atom's O 1s, In 3d, Ga 2p or Zn 2p shell and out of the cell, while the valence electrons relax, without spin, and the atoms and the other core electrons are held. That cost less the 1s level's depth is set against its mean over eight O, or two atoms of that metal, drawn at random from the perfect cell, and the difference is added to the initial-state shift. A defect's cell is aligned with the perfect one on the levels of the half of the atoms that lie furthest from the defect. The atoms described are any hydroxyl's O, the nearest metal to any H on metal and, where electrons are trapped, the nearby metal or pair of metals whose spheres gain most s electrons in r²SCAN. Beside an H, those must also match the metals that hold the electrons in our DFT code. If that leaves no O or no metal, the most changed one is added, which is that within 4 Å whose 1s level the defect moves most, up or down. In, Ga and Zn count as bonded to O within 2.65, 2.35 and 2.5 Å, and to H within 2.45, 2.2 and 2.25, and H to O within 1.3.", "film's_making": "The film is modelled by 7 cubic, periodic and stoichiometric cells of 150 atoms, with no surface and no hydrogen of their own. A learned potential cooled each from a melt, at 30 K/ps from 1,900 to 700 K, at no pressure. Most compositions were cooled more slowly, but those like this one then tend to crystallise. 1 more of this film's cells was dropped for beginning to crystallise. r²SCAN relaxed the cells to zero pressure, though a cube keeps a shear stress of about 1 GPa, and aged them: it put a vacancy (neutral, and +2) or a proton at each O, or a hydride beside each metal atom, relaxed, undid that and relaxed again, and kept any form that was over 0.04 eV lower with no O–O or metal–metal bond. A wider search can still find lower ones. A sputtered or ALD film isn't made so, and its structure may differ.", "known_errors": "An initial-state shift can have the wrong sign beside a defect: in our first 450 or so defects, r²SCAN's hole added 0.4 to 1.0 eV at a hydroxyl, and took 0.3 to 1.0 eV from a metal with trapped electrons, 0.2 ± 0.1 from a hydride's metal and 0.1 ± 0.2 from an O beside a vacancy. Beside a charged defect that was alone, with no free carriers, the shifts would be roughly 0.2 eV higher for each positive charge and lower for each negative one, which can be 100% of them, and that isn't added. The few drawn atoms leave the zero of the shifts with a hole unsure by about 0.04 eV, or 8% of a shift of 0.5 eV. In five defects' cells, a cutoff of 600 eV or four k-points moved r²SCAN's shifts by at most 0.01 eV, or 2% of their mean size. Between gases, such shifts were within about 5% of those of PySCF with all electrons, though each metal had only two or three gases. No larger cell was tried, and no second code has repeated a film.", "lab_check": "Against hydroxyls' measured O 1s shifts in eight crystalline hydroxides and oxyhydroxides, r²SCAN's were 14% (0.16 eV) off on average, mostly too small, which passes our bar of 25%. LAK's and HSE06's were 12% off. In amorphous InGaZnO₄, ZnGa₂O₄ and ZnAl₂O₄, seven separations of O 1s from a metal's line, less the same in that metal's own oxide, were 92% (0.23 eV) off in r²SCAN, which misses that bar, though the sources themselves scatter by 0.1 to 0.3 eV. The shifts of metal–metal bonds in GaSe and InSe had the right sign and were 33% too small, but are too few for a test. No shift at a vacancy or a hydride was checked.", "series": "XPS shifts: added H atoms in amorphous Ga–Zn oxide (Ga:Zn = 1:5)", "cell": {"name": "cell 7, site 131", "atoms_with_no_defect": "Ga12 Zn60 O78", "side_Å": 12.29, "film's_density_g/cm³": 5.27}, "charge": "−1", "hydrogen_is": "a hydroxyl", "atoms_within_4_Å_of_the_defect_or_described_below,_by_their_numbers_in_this_cell,_xyz_in_Å": "H 150: 0.00 0.00 0.00; O 133: 0.06 -0.72 -0.65; O 137: 0.65 1.53 1.38; Ga 6: 1.33 -1.93 0.01; Zn 17: -1.46 -2.20 -0.22; Zn 57: -1.13 2.19 1.07; Ga 1: 2.31 1.33 0.60; O 77: 1.33 -1.59 1.82; O 102: -1.70 -1.78 1.70; O 115: -2.44 -0.89 -1.68; O 73: -2.72 1.24 0.85; O 131: 0.25 -3.38 -0.11; Ga 9: -3.39 0.15 -0.46; Ga 4: -0.25 -2.03 2.75; Ga 5: 3.19 0.09 -1.27; O 111: 2.93 -1.78 -0.83; Ga 7: -1.53 -0.32 -3.23; O 81: -0.14 0.78 -3.60; O 89: -0.69 3.79 0.01; O 130: 3.34 0.66 1.99", "about_this_form": ["Its H is bonded as at charge +1, and metals nearby trap the two further electrons. Except in Ga-rich films with no In, such forms nearly always lie over their site's form at +1 in HSE06, even with the Fermi level at the conduction edge."], "atoms": [{"line": "O 1s of atom 133", "is": "a hydroxyl's O", "neighbours_(and_how_many_O_each_metal_has)": "Ga at 1.87 Å (4 O), Zn at 2.16 Å (5 O); H at 0.971 Å", "from_the_defect_Å": 0.97, "in_the_perfect_film": "Ga at 1.87 Å (4 O), Ga at 1.90 Å (4 O), Ga at 1.92 Å (4 O)", "moved_from_there_Å": 1.82, "initial-state_shift_in_r²SCAN_eV": 0.14, "of_which_the_change_from_the_perfect_film_eV": -0.15, "shift_with_the_hole_eV": {"r²SCAN": 1.0, "LAK": 1.16, "HSE06": 1.04}}, {"line": "Ga 2p of atom 1", "is": "a metal with a share of the trapped electrons", "neighbours": "O at 1.84, 1.86 and 1.95 Å; nearest metal Ga at 2.41 Å", "from_the_defect_Å": 2.73, "in_the_perfect_film": "O at 1.79, 1.81, 1.87 and 1.93 Å; nearest metal Zn at 3.13 Å", "moved_from_there_Å": 0.4, "s_electrons_gained_in_r²SCAN": 0.1, "initial-state_shift_in_r²SCAN_eV": -0.29, "of_which_the_change_from_the_perfect_film_eV": -0.04, "shift_with_the_hole_eV": {"r²SCAN": -0.65, "LAK": -0.72, "HSE06": -0.73}}, {"line": "Ga 2p of atom 5", "is": "a metal with a share of the trapped electrons", "neighbours": "O at 1.83, 1.94 and 1.94 Å; nearest metal Ga at 2.41 Å", "from_the_defect_Å": 3.44, "in_the_perfect_film": "O at 1.80, 1.86, 1.90 and 1.93 Å; nearest metal Ga at 2.78 Å", "moved_from_there_Å": 0.51, "s_electrons_gained_in_r²SCAN": 0.09, "initial-state_shift_in_r²SCAN_eV": -0.11, "of_which_the_change_from_the_perfect_film_eV": -0.41, "shift_with_the_hole_eV": {"r²SCAN": -0.46, "LAK": -0.51, "HSE06": -0.52}}], "other_atoms_within_4_Å": {"columns": "the atom (and its neighbours), its distance from the defect in Å, its initial-state shift in r²SCAN, and the change in that from the perfect film, in eV", "rows": ["O 137 (GaZn2) 2.17 -0.55 -0.01", "Ga 6 (4 O) 2.34 -0.19 -0.40", "Zn 17 (5 O, was 4 O) 2.65 -0.30 -0.13", "Zn 57 (4 O) 2.69 -0.29 0.08", "O 77 (Ga2Zn) 2.76 -0.19 -0.07", "O 102 (GaZn2) 2.99 -0.40 -0.12", "O 115 (Ga2Zn2, was Ga2Zn) 3.09 0.58 -0.05", "O 73 (GaZn2) 3.11 -0.06 0.16", "O 131 (GaZn3) 3.39 -0.14 -0.36", "Ga 9 (4 O) 3.43 -0.01 0.10", "Ga 4 (4 O) 3.43 -0.36 -0.06", "O 111 (Ga3) 3.53 0.15 -0.10", "Ga 7 (4 O) 3.59 0.14 0.04", "O 81 (GaZn2, was GaZn3) 3.69 -0.23 -0.10", "O 89 (Zn4) 3.85 -0.18 -0.21", "O 130 (GaZn2) 3.94 -0.53 -0.15"]}, "initial-state_shifts_in_r²SCAN_of_the_cell's_77_O_other_than_a_hydroxyl's": {"mean_change_from_the_perfect_film_of_the_10_within_4_Å_eV": -0.1, "greatest_eV": {"here": 0.74, "at_the_same_sites_in_the_perfect_film": 0.79}, "number_over_+0.8_eV": {"here": 0, "at_the_same_sites_in_the_perfect_film": 0}}, "rough_addition_to_the_shifts_beside_the_defect_if_it_were_alone,_with_no_background_or_free_carriers,_as_a_point_charge_in_the_film's_calculated_static_permittivity_eV": -0.25, "mean_seconds_for_one_hole_on_16_vCPUs,_with_the_last_two_starting_from_r²SCAN's_orbitals": {"the start in PBEsol": 202, "r²SCAN": 224, "LAK": 270, "HSE06": 2309}, "run_times": ["r²SCAN ground state, with core levels and field gradients, in VASP, 2 runs (150 to 151 atoms): 501 to 529 s each on 16 vCPUs (AMD EPYC, Intel Xeon).", "single points with a core hole in r²SCAN, then LAK, then HSE06, in VASP, 3 runs (151 atoms): 2,614 to 3,275 s each on 16 vCPUs (AMD EPYC).", "LAK ground state, with core levels and field gradients, in VASP (151 atoms): 679 s on 16 vCPUs (AMD EPYC).", "HSE06 ground state, with core levels and field gradients, in VASP (151 atoms): 2,538 s on 16 vCPUs (Intel Xeon)."]}